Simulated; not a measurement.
{"formula": "Sc4Zr2In3N3", "space_group": "C2/c", "property": "relaxed structure and formation energy", "method": {"name": "r²SCAN", "program": "dft", "known_error": "On compounds other than oxides and halides in our tests, it missed measured formation enthalpies by 0.06 eV per atom and volumes by 1.6% on average. Its competing phases and elements may have used any of our builds. Put on one zero, their energies agreed within 0.13 meV per atom in nine of ten, but about one magnetic run in fifty ended in another state."}, "notes": ["A learned potential took the relaxation's first steps, and DFT finished it. No distortion of lower symmetry was looked for, except any that an order of spins or orbitals brings, so the crystal may be unstable against one.", "The hull is built from a list of measured and predicted phases of these elements, in the same method. Most of those were relaxed by a learned potential and then loosely by DFT, which in a few left the potential's cell as it was.", "In our tests the cohesive energies of 22 transition metals missed by 0.4 eV per atom on average, and a compound carries its elements' errors in proportion.", "The states at the Fermi level are averaged over about 0.1 eV.", "A label such as Sc1 counts that element's sites, in the structure's order.", "Our list of phases has no other structure of this formula, so none was compared."], "structure": {"cell": {"a": 9.846, "b": 5.69, "c": 15.169, "beta": 102.52}, "sites": [["Sc", "8f", 0.1101, 0.0818, 0.0807], ["Sc", "8f", 0.2224, 0.0844, 0.4193], ["Zr", "8f", 0.0568, 0.4161, 0.9193], ["In", "4e", 0, 0.9149, 0.25], ["In", "8f", 0.1658, 0.4173, 0.2497], ["N", "4c", 0.25, 0.25, 0], ["N", "8f", 0.0837, 0.2488, 0.5]], "relaxed_in": "r²SCAN", "before_relaxation": {"source": "a calculated one from the Open Quantum Materials Database", "space_group": "C2/c", "cell": {"a": 9.86, "b": 5.697, "c": 15.212, "beta": 102.49}, "sites": [["Sc", "8f", 0.1101, 0.0822, 0.0806], ["Sc", "8f", 0.2225, 0.0842, 0.4194], ["Zr", "8f", 0.0565, 0.4163, 0.919], ["In", "4e", 0, 0.9162, 0.25], ["In", "8f", 0.1665, 0.4167, 0.2497], ["N", "4c", 0.25, 0.25, 0], ["N", "8f", 0.084, 0.2478, 0.5]]}}, "values": {"formation_energy_eV_per_atom": -1.312, "energy_above_hull_meV_per_atom": 30, "cohesive_energy_eV_per_atom": 5.4, "band_gap_eV": 0.0, "states_at_fermi_level_per_eV_per_atom": 0.36, "unenhanced_sommerfeld_coefficient_mJ_per_K2_per_mol_of_atoms": 0.85, "density_g_per_cm3": 6.0, "volume_Å3_per_atom": 17.28, "magnetic_order": "none", "dimensions_of_bonding": 3, "is_polar": false, "nearest_neighbours_Å": {"Sc–N": 2.23, "Zr–N": 2.24, "Zr–In": 3.14}, "neighbours": {"Sc1 and Sc2": "3 N at 2.23 to 2.25 Å, 5 Sc at 3.04 to 3.30 Å, 4 Zr at 3.06 to 3.30 Å and 3 In at 3.14 to 3.15 Å", "Zr": "3 N (1 at 2.24 and 2 at 2.25 Å), 8 Sc at 3.06 to 3.30 Å, 1 Zr at 3.06 Å and 3 In at 3.14 Å", "In1 and In2": "2 Zr at 3.14 Å, 4 Sc at 3.14 to 3.15 Å and 6 In at 3.27 to 3.29 Å [anticuboctahedron]", "N1": "2 Zr at 2.24 Å and 4 Sc at 2.25 Å [NZr₂Sc₄ octahedron, angles 85 to 95°]", "N2": "4 Sc (2 at 2.23 and 2 at 2.24 Å) and 2 Zr at 2.25 Å [NSc₄Zr₂ octahedron, angles 86 to 94°]"}, "lowest_mixture_of_other_formulas": [{"formula": "Sc5ZrN6", "space_group": "C2/m", "share_of_atoms": 0.385, "formation_energy_eV_per_atom": -2.178, "structure_is_from": "Alexandria"}, {"formula": "Zr2In3", "space_group": "P4/m", "share_of_atoms": 0.288, "formation_energy_eV_per_atom": -0.42, "structure_is_from": "Alexandria"}, {"formula": "Sc3InN", "space_group": "Pm-3m", "share_of_atoms": 0.288, "formation_energy_eV_per_atom": -1.271, "structure_is_from": "the Materials Project"}, {"formula": "ZrIn", "space_group": "P4/mmm", "share_of_atoms": 0.038, "formation_energy_eV_per_atom": -0.434, "structure_is_from": "the Materials Project"}], "energy_above_that_mixture_meV_per_atom": 30}, "notes_on_the_results": {"notes": ["Through its 3 N, each Sc shares edges with 2 Sc and 1 Zr, and corners with 5 Sc (Sc–N–Sc 94 to 180°) and 4 Zr. Through its 3 N, Zr shares edges with 2 Sc and 1 Zr, and corners with 8 Sc and 1 Zr (Zr–N–Zr 180°). That count leaves out In.", "The formation energy is relative to hcp Sc (ferromagnetic in r²SCAN, unlike the real metal; the moments lower that metal by about 40 meV per Sc atom), ω-Zr (lower in r²SCAN than its usual form), tetragonal In and N₂ molecules.", "No lower state came from starting with parallel spins."]}, "run_times": {"relaxation_and_ground_state": ["The learned potential PET-MAD, first guess at the structure, which DFT may not use (24 atoms): 15 s on 4 vCPUs (AMD EPYC).", "r²SCAN single point (24 atoms, 24 k-points, spin-polarised): 45 s on 4 vCPUs (Intel Xeon).", "r²SCAN single point, 4 runs (24 atoms): from 11 s (72 k-points, light settings) to 25 s (225 k-points) on 16 vCPUs, summing to 72 s.", "r²SCAN relaxation, 2 runs (24 atoms): 16 s (96 k-points, 5 steps) and 69 s (225 k-points, 4 steps) on 16 vCPUs.", "r²SCAN single point with band energies (24 atoms, 120 k-points, bands at 164 k-points): 58 s on 16 vCPUs (Intel Xeon).", "Together these used 61 vCPU-minutes."]}}